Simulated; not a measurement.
{"what": "The passage of one Mo atom through monolayer 1H-WS₂ with no defect.", "series": ["Metals through monolayer 1H-WS₂ with no defect (the metal changes)", "Mo through openings in monolayer 1H-WS₂ (the opening changes)", "Mo through sheets with no defect (the sheet changes)"], "method": "Plane-wave PAW DFT in our DFT code, with a smooth cutoff about 450 eV, Gaussian smearing of 0.01 eV, a dipole correction and a search for lower electronic states at each minimum and top. Structures, and every value that names no other method, are from r²SCAN+rVV10 on Γ alone, at its own lattice constant. The values of HSE06+rVV10, rev-vdW-DF2, RPBE are single points at those structures, and not their own minima or saddles. HSE06's rVV10 has our DFT code's own fitted damping. RPBE has no dispersion. Each value under energies includes the change that r²SCAN+rVV10 gave on a Γ-centred 3×3 k-mesh. The periodic cell is neutral, with one guest, and the sheet free-standing, with no substrate, metal film or field. Energies are static, with no zero-point or thermal terms, and with collinear spin and no spin–orbit coupling.", "search": "The learned potential PET-MAD-S 1.6 proposed the structures: it dropped the atom on up to ten spots of each face (or of one, where they're alike) and put it at 16 random places in the sheet, all within 2.4 Å of the cell's middle, and relaxed 8 ways through, of which 3 had their minima relaxed in DFT. The minima and tops given here were then relaxed in r²SCAN+rVV10, with every atom free and the cell fixed, the tops by a climbing elastic band. The atom was also dropped on any of the usual sites that those lacked in r²SCAN+rVV10 itself. The path is the lowest over all those hops, which may be joined through copies by symmetry. Hops that looked far lower than the highest weren't climbed. No path was tried on which the atom stays behind in place of one of the sheet's, so a lower route may exist. The landings and the path were chosen on the coarser k-mesh. In choosing the deepest minimum, two more within 0.15 eV of the lowest were also compared on the finer one.", "lab_check": "The barriers are unchecked, as we found no measured one for a metal's passage through a known opening. Against related measurements, mostly on supported sheets or bulk crystals, r²SCAN+rVV10 missed two of our marks. Taking a top under the free atom's energy plus 0.3 eV as passable, it gave 4 of 5 reported outcomes (3 of them inferred with DFT's help), but not the only one that was blocked, Au at bilayer silica. For K on graphene it gave a binding 46% (0.46 eV) stronger, and a height just over 7% lower, than those on graphite, against marks of 25% and 7%. It met our marks on 6 bond lengths in graphene's holes (1.2% off on average; 4 are EXAFS fits of N-doped carbon powders) and on adatoms' sites and magnetism (5 of 6 right, but not Co's site).", "known_errors": "The search can miss a lower path or minimum. A second one, with other random starts and twice the effort, moved 5 of 58 random cases' barriers by over 0.1 eV: one down by 0.4 eV (53%), and four up by 8 to 14%. Another learned potential led DFT to a barrier over 0.1 eV lower in 2 of 27 (by 4 to 5%), and to such a deeper minimum in 1 of 28 (by 7% of its binding). Cells about twice as large moved 10 barriers by 0.05 eV on average (1.5% of their mean, but 45% of the smallest), and their binding energies by up to 7%, though the cases that depend most on the k-mesh weren't among them. In 4 cases VASP, on the same structures, differed by up to 0.02 eV in the barrier (at most 8%) and up to 0.13 eV in the binding energy (29% of that one).", "definitions": "A minimum counts if the guest has pulled none of the sheet's atoms from its place, or else only where no other was found. A landing is the lowest such one that an atom dropped from that side relaxed into, which can lie within the sheet, or at which the proposed paths stopped at over 2.1 Å from the middle on that side, if the way from there has the same top. A barrier is the path's top over that landing, so it leaves out the energy to get away again afterwards. The binding energy is the free atom's and the empty sheet's, less that of the deepest minimum that counts, which needn't lie on the path. A height is over the sheet's middle plane, as that lies about the atom. The solid metal is bcc Mo.", "empty_sheet": {"cell": "W27S54", "unstrained_lattice_constant_A": 3.17, "faces_are_alike": true, "widest_straight_channel_radius_to_the_nuclei_A": 1.83, "cell_moment_muB": {"r²SCAN+rVV10": 0.0, "HSE06+rVV10": 0.0, "rev-vdW-DF2": 0.0, "RPBE": 0.0}, "highest_filled_and_lowest_empty_level_from_the_upper_vacuum_eV": {"r²SCAN+rVV10": [-5.95, -3.98], "HSE06+rVV10": [-6.19, -3.83]}}, "free_atom_moment_muB": {"r²SCAN+rVV10": 6.0, "HSE06+rVV10": 6.0, "rev-vdW-DF2": 6.0, "RPBE": 6.0}, "outcome": "In r²SCAN+rVV10 the cell's moment is 6 μB at the upper landing and 0 at the top, so the barrier assumes that the spin changes freely on the way.", "energies": {"barrier_from_above_eV": {"r²SCAN+rVV10": 3.12, "HSE06+rVV10": 2.86, "rev-vdW-DF2": 2.4, "RPBE": 3.23}, "binding_energy_eV": {"r²SCAN+rVV10": 0.81, "HSE06+rVV10": 0.79, "rev-vdW-DF2": 0.98, "RPBE": 0.31}, "top_over_the_free_atom_eV": {"r²SCAN+rVV10": 2.31, "HSE06+rVV10": 2.07, "rev-vdW-DF2": 1.43, "RPBE": 2.92}, "deepest_minimum_over_the_solid_metal_eV": {"r²SCAN+rVV10": 5.18}, "top_over_the_solid_metal_eV": {"r²SCAN+rVV10": 8.3}}, "agreement": {"barrier_from_above": "The 4 functionals span 0.83 eV (27% of r²SCAN+rVV10's value), and agree on the sign.", "binding_energy": "The 4 functionals span 0.67 eV (83% of r²SCAN+rVV10's value), and agree on the sign.", "top_over_the_free_atom": "The 4 functionals span 1.49 eV (65% of r²SCAN+rVV10's value), and agree on the sign."}, "rates": {"about": "log₁₀ of the passages a second of an atom at the upper landing, by Arrhenius's law with an assumed, and not calculated, attempt frequency of 10¹³ per second. It leaves out getting away on the far side, and the atom's leaving by easier ways.", "at_100_C": {"r²SCAN+rVV10": -29.1, "HSE06+rVV10": -25.6, "rev-vdW-DF2": -19.4, "RPBE": -30.6, "spread_in_decades": 11.2}, "at_400_C": {"r²SCAN+rVV10": -10.4, "HSE06+rVV10": -8.4, "rev-vdW-DF2": -5.0, "RPBE": -11.2, "spread_in_decades": 6.2}}, "landing_from_above": {"height_A": 3.47, "nearest_neighbours_A": {"S": [2.65, 2.65, 2.66]}, "guest_hirshfeld_moment_muB": 4.81, "guest_bader_charge_e": 0.48, "largest_move_of_a_sheet_atom_A": 0.04, "cell_moment_muB": {"r²SCAN+rVV10": 6.0, "HSE06+rVV10": 6.0, "rev-vdW-DF2": 6.0, "RPBE": 6.0}, "highest_filled_and_lowest_empty_level_from_the_upper_vacuum_eV": {"r²SCAN+rVV10": [-4.36, -3.96], "HSE06+rVV10": [-4.28, -3.79]}}, "top_of_the_path": {"height_A": 0.06, "nearest_neighbours_A": {"S": [2.37, 2.38, 2.4, 2.54, 2.58, 2.58], "W": [2.44, 2.45, 2.49]}, "guest_hirshfeld_moment_muB": 0.0, "guest_bader_charge_e": 1.0, "sheet_bonds_opened": ["S–W from 2.41 to 3.82 Å", "S–W from 2.41 to 3.38 Å"], "sheet_bonds_made": ["S–W from 3.98 to 2.64 Å"], "largest_move_of_a_sheet_atom_A": 1.25, "cell_moment_muB": {"r²SCAN+rVV10": 0.0, "HSE06+rVV10": 0.0, "rev-vdW-DF2": 0.0, "RPBE": 0.0}, "highest_filled_and_lowest_empty_level_from_the_upper_vacuum_eV": {"r²SCAN+rVV10": [-5.23, -4.48], "HSE06+rVV10": [-5.5, -4.33]}, "energy_of_bending_the_sheet_alone_eV": 8.72}, "lower_minimum_with_an_atom_of_the_sheet_out_of_its_place": {"under_the_deepest_that_counts_eV": 1.32, "height_A": -1.96, "from_the_axis_A": 1.09, "nearest_neighbours_A": {"S": [2.13, 2.49, 2.49], "W": [2.62, 2.62, 3.07]}, "sheet_bonds_opened": ["S–W from 2.41 to 4.36 Å", "S–W from 2.41 to 4.35 Å", "S–W from 2.41 to 3.85 Å"]}, "path": {"about": "From above to below, in r²SCAN+rVV10, without the finer mesh. Energies count from the landing from above, and the images' include the smearing's entropy.", "steps": [{"minimum_eV": 0.0, "height_A": 3.47, "nearest_neighbours_A": {"S": [2.65, 2.65, 2.66]}}, {"hop": "not climbed, as it looked far lower than the highest"}, {"minimum_eV": 0.67, "height_A": 1.59, "nearest_neighbours_A": {"S": [2.29, 2.29, 2.54, 2.55], "W": [2.32, 2.88, 2.88]}}, {"hop": "climbed", "top_eV": 3.01, "images_height_A": [1.6, 1.27, 0.6, 0.27, 0.44, 0.06, 0.0], "images_eV": [0.67, 1.84, 2.24, 2.86, 2.45, 3.01, 2.57], "images_cell_moment_muB": [0, 0, 0, 0, 0, 0, 0], "its_dips_relaxed": [{"minimum_eV": 0.0, "height_A": 1.67, "nearest_neighbours_A": {"W": [2.21], "S": [2.29, 2.29, 2.29]}}]}, {"minimum_eV": 2.57, "height_A": 0.0, "nearest_neighbours_A": {"S": [2.37, 2.37, 2.48, 2.48, 2.56, 2.56], "W": [2.46, 2.49, 2.53]}}, {"hop": "a copy of another by symmetry", "top_eV": 3.01, "images_height_A": [-0.0, -0.06, -0.44, -0.27, -0.6, -1.27, -1.6], "images_eV": [2.57, 3.01, 2.45, 2.86, 2.24, 1.84, 0.67], "images_cell_moment_muB": [0, 0, 0, 0, 0, 0, 0], "its_dips_relaxed": [{"minimum_eV": 0.0, "height_A": -1.67, "nearest_neighbours_A": {"W": [2.21], "S": [2.29, 2.29, 2.29]}}]}, {"minimum_eV": 0.67, "height_A": -1.59, "nearest_neighbours_A": {"S": [2.29, 2.29, 2.54, 2.55], "W": [2.32, 2.88, 2.88]}}, {"hop": "not climbed, as it looked far lower than the highest"}, {"minimum_eV": 0.0, "height_A": -3.47, "nearest_neighbours_A": {"S": [2.65, 2.65, 2.66]}}], "higher_paths_tops_eV": [3.06, 3.06, 3.38]}, "structures": {"about": "Cartesian positions in Å, from r²SCAN+rVV10, of the guest and of 24 of the sheet's atoms about its way.", "cell": [[14.265, 8.236, 0.0], [-14.265, 8.236, 0.0], [0.0, 0.0, 17.0]], "empty": ["W 3.17 1.83 0.00", "S -3.17 3.66 1.56", "S -3.17 3.66 -1.56", "W 0.00 1.83 0.00", "S 1.59 0.92 1.56", "S 1.59 0.92 -1.56", "W -1.58 4.58 0.00", "S 0.00 3.66 1.56", "S 0.00 3.66 -1.56", "W 1.59 4.58 0.00", "S 3.17 3.66 1.56", "S 3.17 3.66 -1.56", "W 0.00 -3.66 0.00", "W -1.58 -0.92 0.00", "S 0.00 -1.83 1.56", "S 0.00 -1.83 -1.56", "W 1.59 -0.92 0.00", "S 3.17 -1.83 1.56", "S 3.17 -1.83 -1.56", "S -3.17 -1.83 1.56", "S -3.17 -1.83 -1.56", "W -3.17 1.83 0.00", "S -1.58 0.92 1.56", "S -1.58 0.92 -1.56"], "landing_from_above": ["Mo -0.01 1.83 3.50", "W 3.17 1.83 0.00", "S -3.18 3.67 1.57", "S -3.17 3.66 -1.56", "W 0.00 1.83 0.02", "S 1.60 0.90 1.60", "S 1.58 0.92 -1.55", "W -1.59 4.58 0.00", "S 0.00 3.68 1.60", "S 0.00 3.65 -1.55", "W 1.59 4.58 0.01", "S 3.18 3.67 1.57", "S 3.17 3.66 -1.56", "W 0.00 -3.67 0.00", "W -1.58 -0.92 0.01", "S 0.00 -1.84 1.57", "S 0.00 -1.83 -1.56", "W 1.58 -0.92 0.01", "S 3.17 -1.84 1.56", "S 3.16 -1.83 -1.56", "S -3.17 -1.84 1.56", "S -3.16 -1.83 -1.56", "W -3.17 1.83 0.00", "S -1.61 0.90 1.60", "S -1.58 0.92 -1.55"], "top_of_the_path": ["Mo -0.07 0.35 0.00", "W 3.39 1.72 -0.03", "S -3.11 3.63 1.51", "S -3.20 3.63 -1.59", "W 0.90 2.53 -0.50", "S 1.75 0.83 1.49", "S 1.88 0.65 -1.67", "W -1.59 4.64 -0.10", "S 0.06 3.71 1.35", "S -0.05 4.04 -1.92", "W 1.55 4.97 -0.04", "S 3.10 3.69 1.47", "S 3.05 3.67 -1.56", "W -0.03 -3.63 0.05", "W -2.05 -1.10 0.01", "S -0.04 -1.73 1.53", "S -0.05 -1.73 -1.46", "W 1.93 -1.13 0.03", "S 3.36 -1.94 1.69", "S 3.38 -1.98 -1.59", "S -3.43 -1.96 1.68", "S -3.43 -1.98 -1.64", "W -3.28 1.81 -0.02", "S -1.79 0.78 1.58", "S -1.79 0.79 -1.59"]}, "run_times": ["relaxation with r²SCAN+rVV10 in our DFT code (3 atoms): 5 s on 8 vCPUs (AMD EPYC).", "starting structures, relaxed by the learned potential PET-MAD-S 1.6 (81 atoms): 47 s on 4 vCPUs (AMD EPYC).", "r²SCAN+rVV10 relaxations in our DFT code, with searches for lower electronic states, 19 runs (81 to 82 atoms): 54 to 567 s each on 16 vCPUs (AMD EPYC).", "a search for resting places and paths, by the learned potential PET-MAD-S 1.6 (82 atoms): 1,617 s on 8 vCPUs (Intel Xeon).", "r²SCAN+rVV10 climbing elastic band in our DFT code, with a search for lower electronic states at its top, 6 runs (82 atoms): 347 to 750 s each on 16 vCPUs (AMD EPYC).", "single points in our DFT code, with searches for lower electronic states, by r²SCAN+rVV10, rev-vdW-DF2, RPBE, 6 runs (1 to 82 atoms): 29 to 1,163 s each on 16 vCPUs (AMD EPYC, AMD EPYC 9755, Intel Xeon 6975P-C).", "HSE06+rVV10 single point in our DFT code, started from r²SCAN+rVV10's, with searches for lower electronic states, 4 runs (1 to 82 atoms): 16 to 37 s each on one H200.", "single points in our DFT code, with searches for lower electronic states, by r²SCAN+rVV10 (81 atoms): 90 s on 16 vCPUs (AMD EPYC).", "r²SCAN+rVV10 relaxation of the solid metal in our DFT code (1 atoms): 9 s on 8 vCPUs (AMD EPYC)."]}